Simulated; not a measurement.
{"material": "I4/mmm SrGa₄(112) on Pnnm PtGe₂(101)", "family": "joints between two conductors", "design": {"substrate": "PtGe2", "film": "SrGa4", "fit": 1}, "method": "One abrupt interface between two stoichiometric slabs in vacuum, at 0 K, with the film strained to the substrate. Indices are on the axes of each space group's standard setting. Each crystal was relaxed beforehand in r²SCAN+rVV10 in VASP. The learned potential PET-MAD ranked its faces and endings, and with D3 chose the arrangement, and but for magnetic metals and some other magnets set the film's thinning and inner displacements and each slab's far face, which DFT holds as they are. r²SCAN+rVV10 in our DFT code (PAW, 480 eV, dipole correction) relaxed up to 6 Å on each side of the interface, and the same atoms of each slab alone, for up to three pairs of endings. The values are those of the pair with the highest work of separation less the cost of its two cuts, which is the potential's less what the bare slabs gain in DFT. That pair's bare substrate is then looked up in a table, made once beforehand, of the slabs that this library's calculations relaxed for the same cut of that face. The lowest in the same cell and on the same k-mesh is taken, unless one on another mesh, or in a smaller cell that tiles this one, is clearly lower. Any with more paired anions is passed over. The table's slab is run as it stands, in this cell and on this k-mesh, and here it's 0.11 J/m² lower than the search's own. So the work of separation, the substrate's bare levels and the contact potential are that slab's. The bare film is the search's own, and may not be its lowest.", "check_against_measurements": {"summary": "The works were compared with published values for 30 pairs. The 6 pairs of solid elements, whose values rest on estimated surface energies, were 0.27 J/m² off (root mean square), but the 24 of a metal on a carbide, nitride or boride, mostly measured as liquid drops and then raised by 28% (the median by which the solid metals' calculated surface energies exceed their liquids' measured surface tensions), were 1.3 J/m² too high on average, and their differences hardly beat predicting none (1.15 against 1.26 J/m²). The work functions of 41 faces, nearly all of elements, were 0.31 eV off, and 0.11 eV too low on average. Works between other compounds, and the distance, are unchecked. About a fifth of the library was added after this comparison: most of its magnets, ordered alloys and semimetals, every crystal of over 24 atoms, and those with Pr, Nd or a noble gas.", "properties": {"work of separation": {"bar": "missed, with an error in a change of 1.18 J/m², against a bar of 0.45 and 1.44 for predicting no change", "least_change_taken_as_resolved": "1.45 J/m²"}, "contact potential": {"bar": "missed, with an error in a change of 0.41 eV, against a bar of 0.30 and 0.82 for predicting no change", "least_change_taken_as_resolved": "0.45 eV"}}}, "warnings": ["Nothing tests how far the two crystals would react in time, or whether this interface could be grown. Other faces, endings or oxygen contents can give very different values."], "caution": "Some of these results are doubtful; see the notes after them.", "substrate": {"formula": "PtGe2", "space_group": "Pnnm", "lattice_lengths_A": [5.759, 6.216, 2.939], "face": "(101)", "cells_in_the_ending": 1, "outer_planes_before_relaxing": "Ge₂, Pt₂ at 0.4 Å, Ge₂ at 0.9 Å, Ge₂ at 2.6 Å", "on_the_relaxed_bare_face": "each element's outermost atom lies at a depth of 0.0 Å for Pt and 0.0 Å for Ge", "bare_work_function_eV": 4.55}, "film": {"formula": "SrGa4", "space_group": "I4/mmm", "lattice_lengths_A": [4.405, 4.405, 10.643], "face": "(112)", "cells_in_the_ending": 1, "outer_planes_before_relaxing": "Ga, SrGa₂ at 0.6 Å, Ga at 1.3 Å, Ga at 2.7 Å", "on_the_relaxed_bare_face": "each element's outermost atom lies at a depth of 0.0 Å for Ga and 0.4 Å for Sr", "note": "The lattice lengths are the unstrained crystal's, and the bare levels the strained film's.", "bare_work_function_eV": 3.83}, "fit": "1 cell of SrGa₄(112) on 1 of PtGe₂(101), with [11-1] along [010], in 40.2 Å² and 55 atoms; the film is strained by +3.8% and +0.8% in the plane and −1.1% along its normal", "values": {"work_of_separation_J_per_m2": 1.88, "shortest_distance_across_A": 2.49, "contact_potential_eV": -0.72}, "standard_errors": {}, "definitions": {"work_of_separation_J_per_m2": "The energy to part the interface into two relaxed slabs, with the film still strained.", "shortest_distance_across_A": "The shortest distance between an atom of the substrate and one of the film.", "contact_potential_eV": "The film's work function less the substrate's, on the bare faces that join."}, "search": ["the learned potential PET-MAD, with D3's dispersion, relaxed 32 placings, and has a work of separation of 1.96 J/m² for this one, against its own bare slabs", "PtGe₂ ends, before relaxing and in one cell of its face, in Ge₂, Pt₂ at 0.4 Å, Ge₂ at 0.9 Å, Ge₂ at 2.6 Å", "SrGa₄ ends, before relaxing and in one cell of its face, in Ga, SrGa₂ at 0.6 Å, Ga at 1.3 Å, Ga at 2.7 Å"], "other_endings": [], "bonding": "shortest distance across 2.49 Å (Ga–Ge, the film's atom first); contacts within 1.17 times their covalent radii and 0.7 Å of both atoms' shortest: Ga–Ge 7.5 per nm² at 2.49–2.66 Å, Ga–Pt 5.0 per nm² at 2.50–2.62 Å, Sr–Ge 2.5 per nm² at 3.11 Å", "structure": {"cell_A": [[6.216, 0.0, 0.0], [0.0, 6.465, 0.0], [0.0, 0.0, 38.4]], "symbols": "Ge Ge Pt Pt Ge Ge Ge Ge Pt Pt Ge Ge Ge Ge Pt Pt Ge Ge Ge Ge Pt Pt Ge Ge Ge Ge Pt Pt Ge Ge Ga Sr Ga Ga Ga Ga Sr Ga Ga Ga Ga Sr Ga Ga Ga Ga Sr Ga Ga Ga Ga Sr Ga Ga Ga", "substrate_atoms": 30, "positions_from_the_learned_potential_A": [[2.3, 4.62, 6.95], [0.83, 1.39, 6.95], [0.06, 5.57, 7.3], [3.07, 2.34, 7.3], [3.97, 0.02, 7.42], [5.38, 3.25, 7.42], [2.3, 3.18, 9.48], [0.81, 6.41, 9.48], [6.2, 4.03, 9.82], [3.12, 0.8, 9.82], [3.92, 4.93, 10.21], [5.4, 1.7, 10.21], [2.32, 1.82, 12.0], [0.79, 5.05, 12.0], [0.0, 2.67, 12.44], [3.11, 5.9, 12.44], [3.9, 3.53, 12.88], [5.43, 0.29, 12.88], [2.32, 0.43, 14.65], [0.81, 3.68, 14.63], [0.01, 1.3, 15.05], [3.1, 4.53, 15.07], [3.91, 2.16, 15.49], [5.41, 5.39, 15.48], [2.35, 5.5, 17.34], [0.9, 2.22, 17.21], [0.02, 6.4, 17.64], [3.16, 3.15, 17.71], [3.91, 0.79, 18.17], [5.5, 3.96, 17.94], [2.27, 5.27, 31.45], [0.94, 2.04, 31.07], [4.05, 3.47, 31.04], [4.04, 0.61, 31.04], [5.97, 5.27, 30.67], [3.49, 2.04, 28.87], [2.36, 5.27, 28.26], [5.46, 0.36, 28.42], [5.46, 3.72, 28.42], [1.21, 2.04, 27.75], [5.06, 5.28, 26.32], [3.97, 2.04, 25.68], [0.86, 3.67, 25.68], [0.87, 0.41, 25.68], [2.88, 5.27, 25.05], [0.43, 1.99, 23.65], [5.57, 5.24, 23.07], [2.5, 0.46, 23.04], [2.45, 3.55, 23.13], [4.5, 2.12, 22.29], [2.07, 5.14, 21.17], [1.09, 1.99, 20.31], [4.02, 3.71, 20.16], [4.05, 0.24, 20.6], [6.17, 5.38, 19.93]], "relaxed_positions_A": [[2.3, 4.62, 6.95], [0.83, 1.39, 6.95], [0.06, 5.57, 7.3], [3.07, 2.34, 7.3], [3.97, 0.02, 7.42], [5.38, 3.25, 7.42], [2.3, 3.18, 9.48], [0.81, 6.41, 9.48], [6.2, 4.03, 9.82], [3.12, 0.8, 9.82], [3.92, 4.93, 10.21], [5.4, 1.7, 10.21], [2.32, 1.82, 12.0], [0.79, 5.05, 12.0], [0.0, 2.67, 12.44], [3.11, 5.9, 12.44], [3.9, 3.53, 12.88], [5.43, 0.29, 12.88], [2.32, 0.41, 14.65], [0.8, 3.67, 14.63], [0.01, 1.29, 15.04], [3.11, 4.51, 15.07], [3.9, 2.14, 15.51], [5.42, 5.38, 15.47], [2.37, 5.51, 17.32], [0.89, 2.24, 17.23], [0.03, 6.42, 17.63], [3.15, 3.16, 17.71], [3.91, 0.81, 18.18], [5.51, 3.98, 17.93], [2.32, 5.34, 31.48], [0.99, 2.11, 31.09], [4.1, 3.54, 31.07], [4.1, 0.68, 31.07], [6.02, 5.34, 30.7], [3.54, 2.11, 28.89], [2.41, 5.34, 28.28], [5.51, 0.43, 28.45], [5.51, 3.79, 28.45], [1.26, 2.11, 27.77], [5.12, 5.34, 26.34], [4.03, 2.11, 25.7], [0.92, 3.74, 25.71], [0.92, 0.48, 25.7], [2.94, 5.34, 25.07], [0.44, 2.05, 23.65], [5.59, 5.29, 23.1], [2.52, 0.51, 23.05], [2.46, 3.61, 23.15], [4.49, 2.2, 22.28], [2.05, 5.2, 21.2], [1.11, 2.04, 20.32], [3.99, 3.79, 20.11], [4.05, 0.28, 20.61], [6.17, 5.44, 19.92]], "largest_force_eV_per_A": 0.013}, "notes_on_the_results": {"warnings": ["Alone, the slab of PtGe₂ has rearranged, moving an atom of Ge by 1.6 Å. Its bare levels are that slab's, and the work is measured against it.", "The method joins the film to the table's slab again only where under 0.5 J/m² of work is left, so this joined cell is the search's own, and may not be the lowest. A lower one would have a higher work, and could have another line-up and dipole.", "The comparison with measurements had each search's own bare slabs and joined cell, so it doesn't test a work that is found this way."]}, "run_times": ["structure search with the learned potential PET-MAD and D3 (55 atoms): 163 s on 16 vCPUs (Intel Xeon).", "r²SCAN+rVV10 relaxation of a slab in our DFT code, 3 runs (25 to 55 atoms): 43 to 243 s each on 16 vCPUs (Intel Xeon).", "r²SCAN+rVV10 single point of a slab in our DFT code, 3 runs (25 to 55 atoms): 33 to 142 s each on 16 vCPUs (Intel Xeon).", "r²SCAN+rVV10 single point of the table's slab in our DFT code (30 atoms): 66 s on 16 vCPUs (Intel Xeon)."]}